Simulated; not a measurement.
{"property": "energy of a planar fault", "host": "BP", "host_structure": "zinc-blende", "fault": "coherent twin boundary on (1 1 1)", "series": ["The coherent twin boundary on (1 1 1) in zinc-blende crystals", "Planar faults in zinc-blende BP"], "definition": "The energy is the excess over the perfect crystal, for each unit of the fault's area. The twin is a rotated one, which keeps the crystal's polarity. A negative energy means that the faulted crystal lies below the perfect one.", "method": "r²SCAN, with plane waves and PAW, in a periodic cell of 52 atoms with no vacuum, and two boundaries in its 68 Å. The stacking defines the structure, so none was searched for. The atoms and the cell relaxed along the normal, keeping the threefold symmetry. The plane waves faded out smoothly about a cutoff of 300 eV, with Gaussian smearing of 0.01 eV, and energies are taken to zero width. It was relaxed on 8×8×1 k-points, and its energy is on 14×14×1. The DFT code's search for lower electronic states ran on each final structure, and included magnetic ones. HSE06, PBEsol and LDA repeated it as single points on r²SCAN's structures, at 300, 300 and 300 eV. The structures were scaled by 0.996 for PBEsol and 0.990 for LDA, which brings the pure host to that functional's own volume. HSE06 took the coarser mesh, and its energies add r²SCAN's change from that to the finer one. TASK gave band edges alone. There is no spin–orbit coupling, and no vibration or temperature. Neighbours are listed out to 2.40 Å, or to 1.22 times the nearest one's distance if that is more.", "known_errors": "Against measured intrinsic, I2 and single Shockley faults in 20 semiconductors, the median error was 10% (6 mJ/m²) in r²SCAN, 11% in HSE06, 18% in PBEsol and 29% in LDA. r²SCAN missed by a factor of 1.7 to 4.6 in ZnO, where it was low, and in GaN, InN, BeO, ZnS and ZnSe, where it was high. Other stackings' energies weren't checked. Cells half as long again moved 14 faults' energies by 1.2 mJ/m² (0.5%) on average, and at most by 9 (2.5%).", "fault_energy_mJ_per_m2": {"r2SCAN": 18.9, "HSE06": 20.8, "PBEsol": -1.1, "LDA": -0.6}, "agreement": "A method is within 2 of zero, so the sign is unsure. They span 21.9, or 212% of their mean size.", "band_edges": {"about": "These are one-electron levels of the repeated cell, with no exciton. Each shift is from the perfect crystal's edge, aligned by the atoms' potentials midway between faults, and a narrowing over the gap means that the bands overlap. r²SCAN looked for the edges at the crystal's valleys and along lines of the plane's zone, and the other functionals took its best k-points, which are in the cell's first two reciprocal vectors. A share is a level's within 4 Å of a fault's middle, where 23% of the atoms lie. A level that the fault binds weakly or repels depends on the faults' spacing, and on the field that their steps of potential leave between them. A shift away from the gap comes from the repetition, and a lone fault has none. Against 12 measured falls of an exciton's energy at stacking faults, HSE06's narrowing had a median error of 23% (0.03 eV). It was within 15% for six of seven faults in 4H-SiC and 78% too large for the (4,1) fault, and 31 to 52% too small in GaN, ZnO and GaAs. Other boundaries' levels weren't checked. Cells half as long again moved five narrowings by 0.02 eV (14%) on average, and more than doubled 3C-SiC's, which is polar.", "HSE06": {"perfect_gap_eV": 1.959, "narrowing_eV": -0.032, "last_filled_level": {"shift_eV": 0.025, "share_near_a_fault": 0.35, "k_in_the_plane": [0.0, 0.0]}, "first_empty_level": {"shift_eV": 0.057, "share_near_a_fault": 0.13, "k_in_the_plane": [0.417, 0.0]}}, "r2SCAN": {"perfect_gap_eV": 1.41, "narrowing_eV": -0.032, "last_filled_level": {"shift_eV": 0.024, "share_near_a_fault": 0.34, "k_in_the_plane": [0.0, 0.0]}, "first_empty_level": {"shift_eV": 0.057, "share_near_a_fault": 0.12, "k_in_the_plane": [0.417, 0.0]}}, "TASK": {"perfect_gap_eV": 1.479, "narrowing_eV": -0.036, "last_filled_level": {"shift_eV": 0.026, "share_near_a_fault": 0.34, "k_in_the_plane": [0.0, 0.0]}, "first_empty_level": {"shift_eV": 0.063, "share_near_a_fault": 0.11, "k_in_the_plane": [0.417, 0.0]}}, "agreement_on_the_narrowing": "The methods agree on the sign. They span 0.004, or 12% of their mean size."}, "rise_in_an_electron's_potential_energy_across_the_fault_towards_the_cation_face_eV": {"r2SCAN": -0.046, "HSE06": -0.049, "PBEsol": -0.047, "LDA": -0.049}, "at_the_fault_r2SCAN": {"energy_for_each_cell_of_the_plane_meV": 10.5, "area_of_that_cell_ang2": 8.91, "on_the_coarser_mesh_mJ_per_m2": 19.4, "expansion_along_the_normal_ang": 0.024, "before_relaxing_mJ_per_m2": 26.1, "layers_by_cubic_or_hexagonal_stacking": "cccccchcccccccccccchcccccc", "nearest_inequivalent_atoms": [{"element": "P", "height_ang": -4.27, "stacking": "cubic", "neighbours_ang": "4 B at 1.964", "bader_charge_e": -0.68}, {"element": "B", "height_ang": -3.61, "stacking": "cubic", "neighbours_ang": "4 P at 1.964", "bader_charge_e": 0.69}, {"element": "P", "height_ang": -1.65, "stacking": "cubic", "neighbours_ang": "4 B at 1.964", "bader_charge_e": -0.67}, {"element": "B", "height_ang": -0.99, "stacking": "hexagonal", "neighbours_ang": "3 P at 1.965, 1 P at 1.988", "bader_charge_e": 0.65}, {"element": "P", "height_ang": 0.99, "stacking": "hexagonal", "neighbours_ang": "3 B at 1.966, 1 B at 1.988", "bader_charge_e": -0.67}, {"element": "B", "height_ang": 1.65, "stacking": "cubic", "neighbours_ang": "1 P at 1.961, 3 P at 1.966", "bader_charge_e": 0.68}, {"element": "P", "height_ang": 3.62, "stacking": "cubic", "neighbours_ang": "4 B at 1.963", "bader_charge_e": -0.68}, {"element": "B", "height_ang": 4.27, "stacking": "cubic", "neighbours_ang": "4 P at 1.964", "bader_charge_e": 0.68}]}, "perfect_crystal_r2SCAN": {"space_group": "F-43m (216)", "unstrained_cell_to_which_the_indices_refer": {"a_ang": 4.536, "b_ang": 4.536, "c_ang": 4.536, "alpha": 90.0, "beta": 90.0, "gamma": 90.0}, "bulk_modulus_at_fixed_shape_and_sites_GPa": 169, "unstrained_gap_eV": 1.41, "atoms": [{"element": "P", "neighbours_ang": "4 B at 1.964", "bader_charge_e": -0.68}, {"element": "B", "neighbours_ang": "4 P at 1.964", "bader_charge_e": 0.68}]}, "structure_r2SCAN": {"space_group": "P6_3mc (186)", "cell_ang": [[3.208, 0.0, 0.0], [1.604, 2.778, 0.0], [0.0, 0.0, 68.144]], "atoms_ang": ["B 0.000 0.000 -0.024", "P 0.000 0.000 1.940", "B 3.208 1.852 2.595", "P 3.208 1.852 4.559", "B 1.604 0.926 5.214", "P 1.604 0.926 7.178", "B 0.000 0.000 7.833", "P 0.000 0.000 9.797", "B 3.208 1.852 10.452", "P 3.208 1.852 12.416", "B 1.604 0.926 13.071", "P 1.604 0.926 15.034", "B 0.000 0.000 15.690", "P 0.000 0.000 17.678", "B 1.604 0.926 18.337", "P 1.604 0.926 20.299", "B 3.208 1.852 20.953", "P 3.208 1.852 22.917", "B 0.000 0.000 23.572", "P 0.000 0.000 25.536", "B 1.604 0.926 26.191", "P 1.604 0.926 28.155", "B 3.208 1.852 28.810", "P 3.208 1.852 30.774", "B 0.000 0.000 31.429", "P 0.000 0.000 33.393", "B 1.604 0.926 34.048", "P 1.604 0.926 36.012", "B 3.208 1.852 36.667", "P 3.208 1.852 38.631", "B 0.000 0.000 39.286", "P 0.000 0.000 41.251", "B 1.604 0.926 41.905", "P 1.604 0.926 43.870", "B 3.208 1.852 44.524", "P 3.208 1.852 46.488", "B 0.000 0.000 47.143", "P 0.000 0.000 49.106", "B 1.604 0.926 49.762", "P 1.604 0.926 51.750", "B 0.000 0.000 52.410", "P 0.000 0.000 54.371", "B 3.208 1.852 55.025", "P 3.208 1.852 56.989", "B 1.604 0.926 57.644", "P 1.604 0.926 59.608", "B 0.000 0.000 60.263", "P 0.000 0.000 62.227", "B 3.208 1.852 62.882", "P 3.208 1.852 64.846", "B 1.604 0.926 65.501", "P 1.604 0.926 67.465"]}, "run_times": ["r²SCAN relaxation of the perfect crystal, in the DFT code (2 atoms): 7 s on 8 vCPUs (AMD EPYC).", "r²SCAN relaxation of a fault, with single points of it and of the perfect crystal, in the DFT code (52 atoms): 223 s on 16 vCPUs (Intel Xeon Platinum 8375C).", "HSE06 single points on r²SCAN's structures, in the DFT code (52 atoms): 481 s on 16 vCPUs (Intel Xeon 6975P-C).", "PBEsol search for the perfect crystal's volume, in the DFT code (2 atoms): 4 s on 8 vCPUs (AMD EPYC).", "PBEsol single points on r²SCAN's structures, in the DFT code (52 atoms): 44 s on 16 vCPUs (AMD EPYC).", "LDA search for the perfect crystal's volume, in the DFT code (2 atoms): 3 s on 8 vCPUs (AMD EPYC).", "LDA single points on r²SCAN's structures, in the DFT code (52 atoms): 98 s on 16 vCPUs (Intel Xeon).", "TASK single points on r²SCAN's structures, in the DFT code (52 atoms): 124 s on 16 vCPUs (AMD EPYC)."]}